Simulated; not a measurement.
{"formula": "Pd4Au3Zn2", "space_group": "C2/m", "property": "electric field gradients and quadrupole couplings", "method": {"name": "r²SCAN", "program": "our DFT code", "known_error": "These runs use's own PAW data, which differ from the ground state's."}, "notes": ["The gradients are for atoms at rest. Vzz is the tensor's principal value of largest size. A coupling is the size of eQVzz/h, for the isotope's tabulated quadrupole moment Q (Stone, IAEA, INDC(NDS)-0833, 2021). A site's number counts its element's sites in the structure's order.", "Spin–orbit coupling is left out, which can move the gradients at and beside Au. In our tests it moved some heavy elements' by next to nothing, and Bi's in Bi₂Se₃ by over half."], "caution": "Some of these results are doubtful; see the notes after them.", "structure": {"cell": {"a": 8.729, "b": 3.931, "c": 8.443, "beta": 105.99}, "sites": [["Pd", "4i", 0.0064, 0, 0.3281], ["Pd", "4i", 0.3315, 0, 0.1132], ["Au", "2a", 0, 0, 0], ["Au", "4i", 0.3351, 0, 0.442], ["Zn", "4i", 0.3308, 0, 0.7857]], "relaxed_in": "r²SCAN", "starting_structure": "a calculated one from the Alexandria database"}, "values": {"sites": {"Pd1": {"Vzz_1e21_V_per_m2": -2.28, "asymmetry": 0.99, "isotope": "105Pd", "quadrupole_coupling_size_MHz": 36.4, "highest_NQR_line_MHz": 9.65}, "Pd2": {"Vzz_1e21_V_per_m2": 4.09, "asymmetry": 0.23, "isotope": "105Pd", "quadrupole_coupling_size_MHz": 65.2, "highest_NQR_line_MHz": 19.4}, "Au1": {"Vzz_1e21_V_per_m2": -9.8, "asymmetry": 0.57, "Vzz_axis": "at 37° to its shortest bond (to Pd)", "isotope": "197Au", "quadrupole_coupling_size_MHz": 130, "highest_NQR_line_MHz": 68.3}, "Au2": {"Vzz_1e21_V_per_m2": -5.8, "asymmetry": 0.06, "Vzz_axis": "at 26° to its shortest bond (to Pd)", "isotope": "197Au", "quadrupole_coupling_size_MHz": 76.7, "highest_NQR_line_MHz": 38.4}, "Zn": {"Vzz_1e21_V_per_m2": 1.5, "asymmetry": 0.1, "isotope": "67Zn", "quadrupole_coupling_size_MHz": 4.42, "highest_NQR_line_MHz": 1.32}}}, "ground_state": {"method": "r²SCAN", "program": "our DFT code", "energy_above_hull_meV_per_atom": 54, "magnetic_order": "none"}, "notes_on_the_results": {"notes": ["By Löwdin's projections in our DFT code, Au1's d orbitals hold 9.76 electrons, and dxy + dx²−y² − (dxz + dyz)/2 − dz² is 0.00, with z along the axis of Vzz; Au2's d orbitals hold 9.76 electrons, and dxy + dx²−y² − (dxz + dyz)/2 − dz² is 0.00, with z along the axis of Vzz. These counts move charge from anions to cations, so they compare only between sites with like neighbours, and to about 0.03 electron. A positive imbalance makes Vzz more positive, but uneven p orbitals, which aren't counted, often outweigh it.", "The gradient at Pd1 and Pd2 is what is left of large parts that cancel. In our repeats of gradients over 0.3 × 10²¹ V/m² that passed our other checks, our DFT code's and VASP's sizes differed by over a quarter at 3 of 36 sites of Pd.", "The gradient at Au1 and Au2 is less sure than the known error says. Those of linear gold(I) were 11 to 38% too small, and those of square-planar gold(III) up to 1.9 mm/s off, most of all where the measured one is near zero.", "At Pd1, Pd2 and Zn, a coarser mesh of k-points may change the gradient by up to a quarter, or by 0.04 × 10²¹ V/m² where it is small.", "Where the asymmetry is near 1, Vzz's sign and axis say little."]}, "run_times": {"this_property": ["Our DFT code, r²SCAN single point with electric field gradients (9 atoms, 3,072 k-points): 39 s on 16 vCPUs (Intel Xeon).", "Our DFT code, r²SCAN single point with electric field gradients on a coarser k-mesh as a check (9 atoms, 1,440 k-points): 2.6 min on 4 vCPUs (Intel Xeon).", "Our DFT code, r²SCAN single point (9 atoms, 675 k-points): 23 s on 16 vCPUs (AMD EPYC).", "Together these used 27 vCPU-minutes."]}}